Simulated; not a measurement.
{"formula": "Ta2V3Mo4", "space_group": "C2/m", "property": "relaxed structure and formation energy", "method": {"name": "r²SCAN", "program": "dft", "known_error": "On magnetic metals in our tests, it missed measured formation enthalpies by 0.08 eV per atom and volumes by 2% on average. Its competing phases and elements may have used any of our builds. Put on one zero, their energies agreed within 0.13 meV per atom in nine of ten, but about one magnetic run in fifty ended in another state."}, "notes": ["A learned potential took the relaxation's first steps, and DFT finished it. No distortion of lower symmetry was looked for, except any that an order of spins or orbitals brings, so the crystal may be unstable against one.", "The values with spin–orbit coupling rest on a further run, with no atom moved and the spins started along c. All the others leave it out.", "The hull is built from a list of measured and predicted phases of these elements, in the same method. Most of those were relaxed by a learned potential and then loosely by DFT, which in a few left the potential's cell as it was.", "In our tests the cohesive energies of 22 transition metals missed by 0.4 eV per atom on average, and a compound carries its elements' errors in proportion.", "The states at the Fermi level are averaged over about 0.1 eV.", "A label such as V1 counts that element's sites, in the structure's order.", "The formation energy is relative to bcc Ta, bcc V and bcc Mo.", "Our list of phases has no other structure of this formula, so none was compared."], "caution": "Some of these results are doubtful; see the notes after them.", "values": {"formation_energy_eV_per_atom": -0.076, "energy_above_hull_meV_per_atom": 92, "cohesive_energy_eV_per_atom": 5.9, "band_gap_eV": 0.0, "states_at_fermi_level_per_eV_per_atom": 0.87, "unenhanced_sommerfeld_coefficient_mJ_per_K2_per_mol_of_atoms": 2.05, "density_g_per_cm3": 10.81, "volume_Å3_per_atom": 15.34, "magnetic_order": "antiferromagnetic", "kind_of_order_is_decided_in_this_method": false, "net_moment_μB_per_formula_unit": 0.0, "formation_energy_with_spin_orbit_eV_per_atom": -0.078, "band_gap_with_spin_orbit_eV": 0.0, "states_at_fermi_level_with_spin_orbit_per_eV_per_atom": 0.87, "dimensions_of_bonding": 3, "is_polar": false, "nearest_neighbours_Å": {"V–Mo": 2.6, "Mo–Mo": 2.65, "Ta–Mo": 2.68}, "neighbours": {"Ta": "5 Mo (1 at 2.68, 2 at 2.74 and 2 at 3.17 Å), 6 V (3 at 2.71 to 2.75 and 3 at 3.13 to 3.16 Å) and 3 Ta (2 at 2.76 and 1 at 3.07 Å)", "V1": "6 Mo (2 at 2.69 and 4 at 3.16 Å), 6 Ta (4 at 2.71 and 2 at 3.16 Å) and 2 V at 2.72 Å", "V2": "9 Mo (5 at 2.60 to 2.75 and 4 at 3.09 to 3.13 Å), 2 V at 2.69 and 2.72 Å and 3 Ta (1 at 2.75 and 2 at 3.13 Å)", "Mo1": "5 Mo (4 at 2.65 to 2.71 and 1 at 3.16 Å), 6 V (3 at 2.69 to 2.75 and 3 at 3.09 to 3.10 Å) and 3 Ta (1 at 2.74 and 2 at 3.17 Å)", "Mo2": "6 V (3 at 2.60 to 2.73 and 3 at 3.13 to 3.16 Å), 6 Mo (3 at 2.66 to 2.71 and 3 at 3.07 to 3.16 Å) and 2 Ta at 2.68 and 2.74 Å"}, "lowest_mixture_of_other_formulas": [{"formula": "V2Mo3", "space_group": "R-3m", "share_of_atoms": 0.385, "formation_energy_eV_per_atom": -0.137, "structure_is_from": "Alexandria"}, {"formula": "Ta2V3Mo", "space_group": "R-3m", "share_of_atoms": 0.359, "formation_energy_eV_per_atom": -0.18, "structure_is_from": "Alexandria"}, {"formula": "Ta2Mo3", "space_group": "I4/mmm", "share_of_atoms": 0.256, "formation_energy_eV_per_atom": -0.199, "structure_is_from": "Alexandria"}], "energy_above_that_mixture_meV_per_atom": 92}, "structure": {"cell": {"a": 9.386, "b": 4.47, "c": 8.034, "beta": 125}, "sites": [["Ta", "4i", 0.3344, 0, 0.9958], ["V", "2a", 0, 0, 0], ["V", "4i", 0.3336, 0, 0.3372], ["Mo", "4i", 0.0037, 0, 0.3376], ["Mo", "4i", 0.3322, 0, 0.6603]], "relaxed_in": "r²SCAN", "before_relaxation": {"source": "a calculated one from the Alexandria database", "space_group": "C2/m", "cell": {"a": 9.456, "b": 4.469, "c": 8.109, "beta": 125.07}, "sites": [["Ta", "4i", 0.3349, 0, 0.9966], ["V", "2a", 0, 0, 0], ["V", "4i", 0.3337, 0, 0.337], ["Mo", "4i", 0.003, 0, 0.337], ["Mo", "4i", 0.332, 0, 0.661]]}}, "notes_on_the_results": {"notes": ["The magnetic order is undecided, since the lowest states are too close to rank with confidence. DFT often gives a metal weak moments that the real one lacks, so this one's may not be real."]}, "run_times": {"relaxation_and_ground_state": ["The learned potential PET-OMat, first guess at the structure, which DFT may not use (9 atoms): 8 s on 4 vCPUs (AMD EPYC).", "r²SCAN single point, 3 runs (9 atoms): from 12 s (240 k-points, light settings) to 16 s (60 k-points, spin-polarised) on 4 vCPUs (AMD EPYC), summing to 40 s.", "r²SCAN single point, 10 runs (spin-polarised): from 8 s (9 atoms, 256 k-points, light settings) to 42 s (18 atoms, 128 k-points, light settings) on 16 vCPUs (AMD EPYC), summing to 3.5 min.", "r²SCAN relaxation, 7 runs (spin-polarised): from 16 s (9 atoms, 288 k-points, 6 steps) to 1.7 min (9 atoms, 648 k-points, 8 steps) on 16 vCPUs (AMD EPYC), summing to 6.9 min.", "r²SCAN single point, 2 runs (18 atoms, 120 k-points, spin-polarised, light settings): 36 to 41 s each on 16 vCPUs (AMD EPYC).", "r²SCAN single point with band energies (18 atoms, 324 k-points, bands at 214 k-points, spin-polarised): 81 s on 16 vCPUs (AMD EPYC).", "r²SCAN single point with density of states (18 atoms, 98 k-points, 784-point k-mesh for the density of states, spin-polarised): 46 s on 16 vCPUs (AMD EPYC).", "r²SCAN+SOC single point with density of states (18 atoms, 98 k-points, 784-point k-mesh for the density of states): 3.3 min on 16 vCPUs (AMD EPYC).", "Together these used 4.6 vCPU-hours."]}}